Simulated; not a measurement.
{"formula": "PbFeF5", "space_group": "C2/c", "property": "band gap", "method": {"name": "HSE06, without phonons or spin–orbit coupling, but for the values that name the coupling", "program": "dft", "known_error": "In our tests on 44 magnetic insulators of 3d metals, HSE06 missed the measured gap, mostly an edge of absorption, by 0.7 eV on average, and was usually too wide."}, "notes": ["Excitations within a partly filled d shell can absorb light far below this gap.", "That is with the moments along c, and is only an estimate, since a magnet's band edges may be other states in the two methods.", "Coordinates of k are in the reciprocal axes of the conventional cell.", "The remaining notes are on the crystal's structure and ground state.", "r²SCAN+U can choose the wrong magnetic order, or give one to a crystal that really has none."], "values": {"band_gap_eV": 3.92, "gap_type": "direct", "valence_top_at": "zone-boundary point k = (1, 0, −0.5)", "conduction_bottom_at": "zone-boundary point k = (1, 0, −0.5)", "least_direct_gap_eV": 3.92, "band_gap_with_spin_orbit_eV": 3.89, "sizes_of_the_largest_moments_within_atomic_spheres_μB": {"Fe": 4.07, "F": 0.1}}, "structure": {"cell": {"a": 8.928, "b": 6.832, "c": 7.845, "beta": 110.97}, "sites": [["Pb", "4e", 0, 0.4658, 0.25], ["Fe", "4a", 0, 0, 0], ["F", "4e", 0, 0.0562, 0.25], ["F", "8f", -0.0328, 0.2803, 0.9484], ["F", "8f", 0.2238, -0.0415, 0.5871]], "relaxed_in": "r²SCAN+U (U = 2.5 eV on Fe)", "starting_structure": "a calculated one from the Alexandria database"}, "ground_state": {"method": "r²SCAN+U", "program": "dft", "energy_above_hull_meV_per_atom": 35, "band_gap_eV": 2.88, "band_gap_with_spin_orbit_eV": 2.85, "magnetic_order": "antiferromagnetic"}, "notes_on_the_results": {"notes": ["The gap with spin–orbit coupling is HSE06's, less the 0.03 eV that the coupling takes from the gap in r²SCAN+U on this structure."]}, "run_times": {"this_property": ["HSE06 single point with band energies (14 atoms, 45 k-points, bands at 5 k-points, spin-polarised): 57 s on 16 vCPUs (Intel Xeon)."]}}